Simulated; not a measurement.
{"film": "amorphous In–Ga–Zn oxide (In:Ga:Zn = 10:1:1)", "defect": "an added water molecule", "series": "Water molecules in amorphous In–Ga–Zn oxide (In:Ga:Zn = 10:1:1), from site to site", "method": "Plane-wave PAW DFT in our DFT code, at the one k-point (¼, ¼, ¼) and at the film's own fixed lattice. r²SCAN found the structures, with the middle of a smooth cutoff at 330 eV in the searches and then at 540 eV. HSE06, DD-PBE0 and HISS are single points at those structures, at 510 eV. DD-PBE0 has 1/ε∞ = 0.25 of exact exchange, by the film's calculated ε∞, and HISS is a double range-separated hybrid. An even number of electrons was relaxed without spin, and then tested for a lower magnetic state in r²SCAN, but not in the hybrids. \"HSE06, relaxed\" is no single point, but has each structure converged again in HSE06. At each charge DFT relaxed starting structures about the site. Where a first round of those gave a form of the wanted sort, with an even number of electrons, a learned potential proposed more. The lowest form of that sort was taken, which needn't be the lowest in the cell. Where hops were searched, it then settled, step by step, into any lower minimum that it reaches with its charge kept, either over less than 0.2 eV or, if that minimum is no hop away, by a way no higher than its lowest hop. The film wasn't annealed about it. Only the neutral molecule was searched, whole or split into two hydroxyls. For those, each H in turn was also tried on every O within 6 Å of the chosen one, so they needn't be neighbours. The first starts lay within about 3.5 Å of the chosen O, and were followed wherever they relaxed to. No dispersion correction was added, which would lower a molecule's energy in the film. Its turning and rattling are treated as harmonic vibrations, which is crude in a wide void. A formation energy counts from the free molecule at rest. The edges are from a 2×2×2 mesh through Γ. Electrons that spread over more than a quarter of the atoms are the band's, and give no value. Atoms' charges and spins, lengths and harmonic wavenumbers are r²SCAN's, the last with all but the defect's own atoms held. A free energy adds the ideal gases, those atoms' modes and an O₂'s spin states, less the chosen O's three modes for each O of the film that those atoms include or replace, and no other change in the film's vibrations or edges. To see whether the glass itself had relaxed, each of r²SCAN's forms was undone and relaxed, which can miss a gain. A form one hop away wasn't, and may include one. It's the end of a hop that was recorded, and others may end lower. In, Ga and Zn count as bonded to O, F or N within 2.65, 2.35 and 2.5 Å, and to Cl within 0.35 more. Two anions are bonded within 2.1 Å, or 2.3 with Cl. A metal's count of O leaves out an added O₂. Its bond to O is broken or made if it passes that length by 0.15 Å on both sides. Coordinates are in Å from the middle of the defect's anions, or from the O that has most of a lone hole, as are a form's distances to the chosen site and to other forms. The film's change leaves out any atom that is added or taken out, with its bonds.", "film's_making": "The film is modelled by 7 cubic, periodic and stoichiometric cells of 177 atoms, with no surface and no hydrogen of their own. A learned potential cooled each from a melt, at 30 K/ps from 1,900 to 700 K, at no pressure. Most compositions were cooled more slowly, but those like this one then tend to crystallise. 1 more of this film's cells was dropped for beginning to crystallise. r²SCAN relaxed the cells to zero pressure, though a cube keeps a shear stress of about 1 GPa, and aged them: it put a vacancy (neutral, and +2) or a proton at each O, or a hydride beside each metal atom, relaxed, undid that and relaxed again, and kept any form that was over 0.04 eV lower with no O–O or metal–metal bond. A wider search can still find lower ones. A sputtered or ALD film isn't made so, and its structure may differ.", "known_errors": "At 30 sites of ten such defects in three compositions, r²SCAN's search was repeated with up to twice the starts and other random shakes. Of their 55 forms, 51 kept their energy within 0.05 eV. The other four differed by 0.3 to 0.5 eV (20 to 35% of r²SCAN's mean gap), two each way, so a search can miss a lower form. In cells four times as large, relaxed again in r²SCAN at the lower cutoff and with no new search, 55 formation energies moved by 0.13 eV, and 39 levels by 0.12 (root mean squares; both about 9% of that gap). Those of charged added O, of two holes and of two trapped electrons moved by up to 0.5. At the same structures, 16 r²SCAN levels differed in VASP by 0.04 eV, and 47 formation energies by 0.08 (root mean squares; 3 and 6% of that gap).", "lab_check": "No energy or level of this defect in an amorphous film was compared with a measurement, so those and their trends with composition are unchecked. In crystals, the enthalpies of making Zn(OH)₂, GaOOH and In(OH)₃ from their metals' oxides and water vapour were compared with measured ones, at 298 K and with r²SCAN's harmonic modes. HSE06's were 20% off (0.14 eV for each H₂O; a root mean square), within our bar of 0.2 eV, DD-PBE0's 19%, HISS's 18% and r²SCAN's 6%. HSE06's changes between metals were off by 97% of the measured changes (0.2 eV), which misses our bar of 50%, mostly as it binds GaOOH's water too weakly. The other hybrids' were about as far off, and r²SCAN's by 25%.", "cell": {"atoms": "In60 Ga6 Zn6 O105", "side_Å": 13.36, "film's_density_g/cm³": 6.57}, "site": "cell 4, site 165, an O that was chosen beside its cell's widest void", "cell's_gap_eV": {"r²SCAN": 1.03, "HSE06": 2.08, "DD-PBE0": 2.76, "HISS": 2.98, "HSE06, relaxed": 2.14}, "charges": [{"charge": "0", "starting_structures": "165", "it_is": "two hydroxyls", "its_anions": [{"atom": "O", "its_metals_(and_how_many_O_each_has)": "In at 2.12 Å (5 O), In at 2.29 Å (6 O), In at 2.30 Å (5 O)", "Bader_charge_e": -1.29}, {"atom": "O", "its_metals_(and_how_many_O_each_has)": "In at 2.09 Å (6 O), In at 2.14 Å (5 O)", "Bader_charge_e": -1.27}], "hydrogen": [{"nearest_O_Å": 0.976, "next_O_Å": 1.77, "between_those_O_Å": 2.66, "nearest_O's_metals": "In at 2.09 Å (6 O), In at 2.14 Å (5 O)", "other_H_Å": 6.912, "Bader_charge_e": 0.61}, {"nearest_O_Å": 1.001, "next_O_Å": 1.63, "between_those_O_Å": 2.63, "nearest_O's_metals": "In at 2.12 Å (5 O), In at 2.29 Å (6 O), In at 2.30 Å (5 O)", "other_H_Å": 6.912, "Bader_charge_e": 0.63}], "from_the_chosen_site_Å": 7.1, "film's_change": {"furthest_move": "O by 0.95 Å", "move_over_0.5_Å": "1 O"}, "its_own_atoms'_wavenumbers_cm⁻¹": [3486, 2981, 1121, 1046, 890, 743, 478, 449, 430, 408, 294, 231], "formation_energy_eV": {"r²SCAN": -1.32, "HSE06": -0.98, "DD-PBE0": -1.01, "HISS": -1.13, "HSE06, relaxed": -0.98}, "to_add_for_a_free_energy_eV": {"against": "0.01 bar of H₂O", "100 °C": 0.86}, "lowest_form_of_the_other_sort": {"it_is": "a whole molecule", "its_anions": [{"atom": "O", "its_metals_(and_how_many_O_each_has)": "In at 2.26 Å (6 O), In at 2.58 Å (6 O)", "Bader_charge_e": -1.31}], "hydrogen": [{"nearest_O_Å": 1.053, "next_O_Å": 1.39, "between_those_O_Å": 2.44, "nearest_O's_metals": "In at 2.26 Å (6 O), In at 2.58 Å (6 O)", "other_H_Å": 1.619, "Bader_charge_e": 0.63}, {"nearest_O_Å": 1.04, "next_O_Å": 1.49, "between_those_O_Å": 2.53, "nearest_O's_metals": "In at 2.26 Å (6 O), In at 2.58 Å (6 O)", "other_H_Å": 1.619, "Bader_charge_e": 0.62}], "from_the_chosen_site_Å": 5.4, "film's_change": {"furthest_move": "O by 0.26 Å"}, "its_own_atoms'_wavenumbers_cm⁻¹": [2370, 2038, 1697, 1253, 1170, 1057, 408, 306, 260], "formation_energy_eV": {"r²SCAN": -0.98, "HSE06": -0.68, "DD-PBE0": -0.7, "HISS": -0.82, "HSE06, relaxed": -0.68}, "to_add_for_a_free_energy_eV": {"against": "0.01 bar of H₂O", "100 °C": 0.82}}}], "two_hydroxyls_over_the_whole_molecule_eV": {"r²SCAN": -0.34, "HSE06": -0.3, "DD-PBE0": -0.31, "HISS": -0.31, "HSE06, relaxed": -0.3}, "note_on_the_runs": "A run of rough relaxations has up to four, with the time of all and the steps of the longest.", "run_times": ["rough r²SCAN relaxations of a search, in our DFT code, 44 runs (177 to 180 atoms): 96 to 1,986 s each on 4 vCPUs (AMD EPYC, Intel Xeon).", "relaxations with a learned potential, and not DFT (180 atoms): 8 s on one shared H100.", "r²SCAN relaxation and single point, in our DFT code, 2 runs (180 atoms): 198 to 244 s each on 8 vCPUs (AMD EPYC).", "single points in HSE06, DD-PBE0, HISS, with the search for lower states, in our DFT code, 2 runs (180 atoms): 67 to 112 s each on one H100.", "HSE06 relaxation and single point, in our DFT code, 2 runs (180 atoms): 27 to 55 s each on one H100.", "r²SCAN force constants by finite differences, in our DFT code, 3 runs (177 to 180 atoms): 502 to 2,476 s each on 8 vCPUs (AMD EPYC, Intel Xeon).", "the molecule H₂O in each method, with its modes, in our DFT code (3 atoms): 188 s on 8 vCPUs (AMD EPYC).", "rough r²SCAN relaxations of a search, in our DFT code (177 atoms): 9 s on one H200.", "r²SCAN relaxation and single point, in our DFT code (177 atoms): 12 s on one H200.", "single points in HSE06, DD-PBE0, HISS, with the search for lower states, in our DFT code (177 atoms): 42 s on one H200.", "HSE06 relaxation and single point, in our DFT code (177 atoms): 24 s on one H200.", "single points in r²SCAN, HSE06, DD-PBE0, HISS, with the search for lower states, in our DFT code (177 atoms): 141 s on one H200.", "single points in HSE06, with the search for lower states, in our DFT code (177 atoms): 43 s on one H200."]}